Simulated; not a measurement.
{"material": "amorphous SiO₂/largely crystalline HfO₂ with an oxide layer of 50% Ca and 50% Ce, at 10.9×10¹⁴ cations/cm²", "family": "thinner and thicker dipole layers between amorphous silica and largely crystalline hafnia", "design": {"dopant": "Ca", "codopant": "Ce", "share": 50, "cations": 12}, "added_cations_1e14_per_cm2": {"Ca": 5.44, "Ce": 5.44}, "method": "Learned potentials made this structure. NEP89 quenched the two films, and PET-MAD relaxed them, and then, with every mass set to 25 u, melted the middle of the stack at 5000 K, held it at 3200 K for 4.5 ps, cooled it to 1400 K in 9 ps and then to 100 K, and relaxed it. r²SCAN at 500 eV (PAW, Γ point, dipole correction) then relaxed it for up to 12 steps, towards 0.12 eV/Å. Atoms tagged 0 stayed where the potentials put them, and those tagged 2 moved as one body. The undoped stacks' and crystalline oxides' values were calculated beforehand in the DFT code, with the same PAW files. A threshold shift is the vacuum step of a blank, which is the same stack with a layer of HfO₂, less this stack's. The blank's layer has as many cations as this one. What HSE06 adds to the blank is taken from a blank with eight. No cell was tested for whether bonds still join the silica to the hafnia.", "check_against_measurements": "At this dose the method failed its check. With La, Al and Y, mean shifts from the blank were 0.37 V off, where predicting no shift gives 0.29, though the three came out in the measured order. From the stack with no layer, which wasn't the check's zero, they were 0.20 V off. The measured values were interpolated or scaled from other doses, and the other elements and quantities are unchecked at this one. No measured shift was compared for Ca. No measured shift was compared for Ce.", "limits": "There is no silicon channel, gate metal or fixed charge, and the layer was put at the interface by hand. The potentials have no explicit long-range electrostatics. PET-MAD's energies favour large dipoles more than r²SCAN's do, so it probably exaggerates differences between layers. The slab's free faces can set its gap. The melt's height is fixed by an assumed volume for each oxide, which the added thickness mostly repeats.", "note": "This is one small glass. Its step scatters from glass to glass by 0.6 to 1.2 V, depending on the layer, so only the mean of many is a prediction. A state's shares are as the DFT code divides it among the atoms, and another division would give other shares.", "zero_of_the_shifts": "The blank only adds HfO₂ to HfO₂, which should shift nothing, yet its vacuum step lies 0.41 ± 0.05 V from that of the stack with no layer, for an unknown cause. So the zero of these shifts is unsure by about that much, and those from the blank were mostly more negative than the measured ones.", "threshold_shift_of_all_cells_V": {"mean": -0.842, "standard_error": 0.06, "cells": 122, "mean_from_the_stack_with_no_layer": -0.416}, "r2SCAN": {"vacuum_step_hafnia_less_silica_eV": -1.291, "slab_gap_eV": 1.202, "highest_filled_state_shares": {"Si": 0.04, "O": 0.94, "Hf": 0.0, "Ca": 0.01, "Ce": 0.01}, "lowest_empty_state_shares": {"Si": 0.0, "O": 0.03, "Hf": 0.0, "Ca": 0.0, "Ce": 0.97}, "threshold_shift_V": -0.332, "largest_force_left_eV_per_angstrom": 0.255, "dopants": {"Ca": {"effective_coordination_number": 4.59, "oxygen_bond_angstrom": 2.335, "share_of_its_oxygens_on_Si": 0.88, "share_of_its_oxygens_on_Hf": 0.12}, "Ce": {"effective_coordination_number": 4.73, "oxygen_bond_angstrom": 2.205, "share_of_its_oxygens_on_Si": 0.69, "share_of_its_oxygens_on_Hf": 0.23}}, "Si_O_Si_bridges": 34, "oxygens_on_one_Si": 28, "O_O_bonds": 0}, "structure_from_the_learned_potentials": {"cell_angstrom": [10.5, 10.5, 30.0], "elements": "Si Si O O O O Si Si O Si Si Si O O Si O O O O O Si Si Si O Si Si O O Si Si O Si O O O O O Si Si O O O O O O O O O O O Si O Si O O O Si O O O Si O O O O O O O O Si Si O O O O O Hf Hf Hf O O O Hf O O O O O Hf O Hf O Hf O O O O Hf O O Hf O Hf Hf Hf O O Hf Hf O Hf O O O O O Hf O O O O O Hf Hf Hf O Hf O Hf O O O O O O Hf O O O O O Hf O Hf Ca O O Ce O Ce Ca O O O O O O O Ca O Ce O Ce Ca Ca O O O Ce O O Ca Ce O", "tags": "111011101000100000101010100111110001000011100110010010100101111001100101112111111212122221212121122212221112112222121112212121122211112222221121111111111111111111111111111111", "positions_angstrom": [[8.611, 0.535, 17.476], [8.242, 0.984, 9.124], [1.679, 5.749, 9.436], [2.651, 1.291, 7.074], [2.931, 2.229, 17.556], [2.826, 6.64, 16.289], [1.608, 5.897, 15.421], [8.625, 1.405, 5.964], [3.382, 9.097, 14.479], [2.862, 2.906, 7.004], [1.826, 6.92, 8.357], [10.411, 3.842, 5.915], [0.282, 0.912, 11.828], [6.499, 3.457, 7.238], [7.624, 4.631, 7.282], [4.256, 3.054, 6.083], [7.015, 5.874, 6.458], [8.949, 10.359, 5.542], [8.328, 4.298, 12.29], [7.37, 8.236, 5.416], [0.899, 1.488, 10.427], [3.783, 0.12, 7.112], [1.93, 5.538, 11.041], [3.461, 9.398, 6.08], [7.352, 4.111, 13.592], [7.291, 8.768, 8.622], [8.755, 1.414, 7.608], [6.131, 3.167, 13.08], [9.458, 10.388, 11.712], [7.242, 6.999, 11.18], [8.841, 6.521, 11.014], [7.06, 7.059, 14.249], [2.096, 7.242, 5.211], [6.136, 8.044, 7.732], [7.091, 1.838, 5.478], [8.205, 3.408, 14.795], [9.135, 4.276, 6.828], [0.604, 6.722, 5.698], [6.324, 7.329, 6.269], [3.176, 3.6, 8.463], [4.7, 2.366, 10.252], [7.794, 1.972, 17.372], [7.752, 2.274, 9.951], [7.843, 4.937, 8.846], [9.776, 2.42, 5.333], [7.201, 8.254, 10.134], [1.687, 8.327, 9.136], [1.421, 3.504, 6.498], [3.222, 7.095, 7.534], [6.12, 5.944, 10.963], [3.409, 7.758, 6.056], [8.639, 8.682, 7.663], [4.036, 0.095, 14.515], [4.869, 7.239, 5.547], [3.222, 9.64, 11.019], [10.0, 7.893, 5.434], [8.78, 8.806, 6.015], [1.386, 0.306, 9.442], [7.026, 10.352, 8.87], [6.673, 5.484, 14.133], [3.346, 3.184, 10.063], [10.15, 8.951, 12.19], [3.269, 4.559, 11.006], [5.224, 0.85, 6.887], [3.758, 9.966, 8.573], [2.828, 1.175, 14.759], [1.908, 6.896, 11.866], [0.204, 5.249, 5.078], [0.657, 6.54, 7.316], [2.504, 9.651, 9.591], [5.748, 2.313, 6.366], [10.48, 2.563, 9.646], [0.309, 5.67, 16.43], [6.286, 2.517, 21.274], [7.969, 2.465, 24.917], [9.031, 0.683, 19.093], [7.629, 5.941, 19.348], [4.954, 4.24, 20.756], [4.927, 7.686, 20.763], [4.006, 0.274, 18.985], [5.319, 2.627, 15.765], [2.72, 5.97, 24.91], [10.177, 7.742, 20.745], [10.411, 2.468, 24.86], [0.183, 2.616, 16.96], [7.971, 5.964, 24.912], [2.713, 9.469, 24.914], [10.365, 7.72, 22.903], [9.116, 7.717, 24.489], [3.738, 9.387, 21.019], [6.529, 9.465, 23.389], [1.054, 2.49, 21.195], [9.117, 0.714, 24.491], [9.031, 5.952, 20.86], [7.642, 4.211, 23.1], [3.578, 4.393, 19.208], [3.633, 7.652, 19.046], [3.863, 0.716, 24.49], [5.115, 0.715, 22.905], [7.644, 0.712, 23.103], [2.312, 2.701, 19.417], [5.116, 7.714, 22.902], [3.863, 7.718, 24.486], [3.866, 4.217, 24.491], [10.321, 0.697, 20.765], [6.272, 9.415, 21.22], [8.867, 7.765, 19.115], [1.28, 5.97, 23.383], [7.558, 9.343, 19.553], [6.338, 7.67, 19.257], [6.529, 5.964, 23.388], [7.643, 7.716, 23.101], [5.115, 4.215, 22.906], [10.367, 0.716, 22.904], [9.036, 9.495, 20.978], [10.412, 5.969, 24.857], [2.354, 6.03, 19.63], [6.349, 4.111, 19.248], [3.803, 2.387, 20.755], [2.393, 7.72, 23.095], [2.394, 0.719, 23.098], [1.055, 9.498, 21.17], [6.528, 2.462, 23.39], [7.621, 2.482, 19.663], [1.277, 9.469, 23.384], [9.056, 2.406, 21.053], [4.917, 0.617, 20.784], [10.407, 9.469, 24.859], [1.28, 2.468, 23.386], [2.718, 2.469, 24.915], [1.071, 4.34, 19.299], [6.449, 0.774, 19.422], [6.272, 5.922, 21.172], [3.731, 6.025, 21.094], [5.154, 9.465, 24.857], [9.116, 4.213, 24.487], [5.16, 2.465, 24.863], [5.162, 5.969, 24.863], [7.965, 9.465, 24.922], [2.394, 4.218, 23.1], [1.037, 5.99, 21.25], [10.176, 4.214, 20.78], [10.366, 4.214, 22.901], [2.416, 9.429, 19.391], [6.994, 1.279, 14.103], [1.273, 0.775, 19.227], [4.929, 10.424, 15.924], [4.174, 8.203, 16.41], [7.187, 7.654, 12.705], [9.312, 4.204, 10.279], [2.005, 8.918, 12.721], [0.969, 7.076, 14.415], [9.807, 0.055, 16.515], [9.213, 0.04, 10.065], [4.96, 0.523, 13.279], [8.887, 4.063, 19.132], [8.096, 5.824, 17.385], [0.541, 4.827, 11.565], [6.248, 3.816, 10.798], [8.631, 7.156, 14.706], [10.045, 6.814, 12.814], [2.331, 9.534, 17.291], [5.132, 1.629, 17.373], [9.444, 7.647, 16.755], [5.252, 0.275, 10.966], [7.596, 9.761, 17.522], [2.177, 4.605, 14.698], [1.088, 7.707, 19.277], [9.227, 4.095, 16.696], [8.173, 0.307, 12.542], [2.232, 2.298, 10.826], [3.852, 3.289, 14.095], [1.412, 0.934, 16.585], [5.968, 7.725, 15.248]]}, "structure_after_r2SCAN": {"cell_angstrom": [10.5, 10.5, 30.0], "elements": "Si Si O O O O Si Si O Si Si Si O O Si O O O O O Si Si Si O Si Si O O Si Si O Si O O O O O Si Si O O O O O O O O O O O Si O Si O O O Si O O O Si O O O O O O O O Si Si O O O O O Hf Hf Hf O O O Hf O O O O O Hf O Hf O Hf O O O O Hf O O Hf O Hf Hf Hf O O Hf Hf O Hf O O O O O Hf O O O O O Hf Hf Hf O Hf O Hf O O O O O O Hf O O O O O Hf O Hf Ca O O Ce O Ce Ca O O O O O O O Ca O Ce O Ce Ca Ca O O O Ce O O Ca Ce O", "tags": "111011101000100000101010100111110001000011100110010010100101111001100101112111111212122221212121122212221112112222121112212121122211112222221121111111111111111111111111111111", "positions_angstrom": [[9.098, 0.188, 17.018], [8.298, 0.944, 9.115], [1.76, 5.716, 9.413], [2.651, 1.291, 7.074], [3.309, 2.078, 17.119], [3.161, 6.397, 16.166], [1.96, 5.854, 15.146], [8.625, 1.405, 5.964], [3.908, 8.902, 14.268], [2.862, 2.906, 7.004], [1.826, 6.92, 8.357], [10.411, 3.842, 5.915], [0.333, 0.947, 11.76], [6.499, 3.457, 7.238], [7.624, 4.631, 7.282], [4.256, 3.054, 6.083], [7.015, 5.874, 6.458], [8.949, 10.359, 5.542], [8.464, 4.343, 12.071], [7.37, 8.236, 5.416], [1.008, 1.489, 10.387], [3.783, 0.12, 7.112], [2.074, 5.481, 11.005], [3.461, 9.398, 6.08], [7.475, 4.02, 13.329], [7.291, 8.768, 8.622], [8.755, 1.414, 7.608], [6.281, 3.098, 12.759], [9.618, 10.315, 11.622], [7.418, 6.948, 11.086], [9.011, 6.516, 10.788], [7.38, 6.856, 14.112], [2.096, 7.242, 5.211], [6.136, 8.044, 7.732], [7.091, 1.838, 5.478], [8.383, 3.26, 14.446], [9.135, 4.276, 6.828], [0.604, 6.722, 5.698], [6.324, 7.329, 6.269], [3.176, 3.6, 8.463], [4.797, 2.323, 10.114], [8.257, 1.596, 16.855], [7.906, 2.262, 9.94], [7.843, 4.937, 8.846], [9.776, 2.42, 5.333], [7.242, 8.252, 10.126], [1.675, 8.308, 9.154], [1.421, 3.504, 6.498], [3.222, 7.095, 7.534], [6.236, 5.945, 10.967], [3.409, 7.758, 6.056], [8.639, 8.682, 7.663], [4.45, -0.052, 14.267], [4.869, 7.239, 5.547], [3.246, 9.623, 11.009], [10.0, 7.893, 5.434], [8.78, 8.806, 6.015], [1.427, 0.287, 9.407], [7.026, 10.352, 8.87], [6.799, 5.354, 13.974], [3.435, 3.13, 10.018], [10.39, 8.906, 12.046], [3.404, 4.502, 10.969], [5.224, 0.85, 6.887], [3.758, 9.966, 8.573], [3.132, 0.921, 14.402], [2.065, 6.856, 11.8], [0.204, 5.249, 5.078], [0.657, 6.54, 7.316], [2.516, 9.62, 9.596], [5.748, 2.313, 6.366], [10.66, 2.569, 9.546], [0.693, 5.4, 16.112], [6.988, 2.178, 20.853], [8.671, 2.15, 24.5], [9.539, 0.382, 18.64], [8.262, 5.63, 18.995], [5.607, 3.931, 20.348], [5.567, 7.394, 20.349], [4.318, 0.413, 18.799], [5.581, 2.697, 15.382], [3.421, 5.654, 24.494], [10.844, 7.402, 20.344], [11.112, 2.152, 24.443], [0.545, 2.361, 16.338], [8.673, 5.648, 24.495], [3.414, 9.153, 24.498], [11.066, 7.405, 22.486], [9.817, 7.402, 24.073], [4.429, 9.114, 20.56], [7.23, 9.149, 22.973], [1.708, 2.145, 20.812], [9.818, 0.399, 24.075], [9.717, 5.624, 20.477], [8.343, 3.896, 22.684], [4.242, 3.974, 18.785], [4.265, 7.426, 18.63], [4.564, 0.401, 24.073], [5.816, 0.4, 22.488], [8.346, 0.397, 22.687], [3.002, 2.28, 19.16], [5.817, 7.399, 22.486], [4.564, 7.402, 24.07], [4.567, 3.902, 24.075], [10.89, 0.382, 20.359], [6.937, 9.13, 20.82], [9.486, 7.419, 18.753], [1.981, 5.654, 22.967], [8.179, 9.022, 19.156], [6.961, 7.365, 18.878], [7.231, 5.648, 22.972], [8.344, 7.401, 22.685], [5.816, 3.9, 22.49], [11.068, 0.401, 22.487], [9.692, 9.182, 20.55], [11.113, 5.654, 24.44], [2.988, 5.681, 19.13], [6.928, 3.712, 18.778], [4.466, 2.185, 20.594], [3.094, 7.405, 22.679], [3.096, 0.404, 22.682], [1.717, 9.201, 20.775], [7.23, 2.147, 22.973], [8.234, 2.132, 19.215], [1.978, 9.154, 22.968], [9.703, 2.082, 20.597], [5.566, 0.382, 20.413], [11.108, 9.154, 24.442], [1.981, 2.153, 22.97], [3.419, 2.153, 24.499], [1.735, 3.969, 18.907], [6.954, 0.453, 18.942], [6.954, 5.588, 20.752], [4.4, 5.709, 20.578], [5.855, 9.149, 24.441], [9.818, 3.898, 24.07], [5.861, 2.149, 24.447], [5.863, 5.653, 24.446], [8.666, 9.15, 24.506], [3.095, 3.903, 22.684], [1.734, 5.672, 20.804], [10.833, 3.888, 20.35], [11.067, 3.899, 22.485], [3.001, 9.173, 19.064], [7.216, 1.21, 13.936], [1.731, 0.473, 18.801], [5.387, 10.469, 15.638], [4.585, 7.997, 16.193], [7.542, 7.543, 12.626], [9.468, 4.2, 10.137], [2.222, 8.823, 12.789], [1.24, 7.176, 14.385], [10.341, -0.294, 16.111], [9.29, -0.026, 9.99], [5.291, 0.403, 12.995], [9.473, 3.77, 18.726], [8.513, 5.555, 17.018], [0.678, 4.799, 11.536], [6.338, 3.847, 10.504], [8.969, 6.755, 14.491], [10.256, 6.769, 12.609], [2.972, 9.319, 16.996], [5.53, 1.762, 17.017], [9.93, 7.448, 16.39], [5.301, 0.181, 10.754], [8.198, 9.34, 17.119], [2.545, 4.726, 14.189], [1.736, 7.409, 18.882], [9.597, 3.869, 16.248], [8.358, 0.12, 12.505], [2.36, 2.244, 10.836], [4.05, 3.19, 13.658], [1.835, 0.733, 16.262], [6.45, 7.633, 15.16]]}, "run_times": ["melt and quench of 2 cells with the learned potential PET-MAD, 64 runs (174 atoms): 2,897 to 6,172 s each on 4 vCPUs (AMD EPYC, Intel Xeon).", "r²SCAN relaxation, 128 runs (174 atoms): 492 to 6,508 s each on 16 vCPUs (AMD EPYC, Intel Xeon).", "HSE06 single point, 3 runs (174 atoms): 1,021 to 1,399 s each on 16 vCPUs (Intel Xeon)."]}